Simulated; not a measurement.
{"formula": "Na3LiZnFeO6", "space_group": "C2", "property": "band gap", "method": {"name": "HSE06, without phonons or spin–orbit coupling", "program": "dft", "known_error": "In our tests on 44 magnetic insulators of 3d metals, HSE06 missed the measured gap, mostly an edge of absorption, by 0.7 eV on average, and was usually too wide."}, "notes": ["Whether the gap is direct is judged in the zone of the magnetic cell, which is twice as large as the crystal's primitive cell and folds its bands.", "HSE06 can hold up moments and open a false gap in a compound that is really a metal, as many with one d electron or a mixed valence are.", "The remaining notes are on the crystal's structure and ground state.", "r²SCAN+U can choose the wrong magnetic order, or give one to a crystal that really has none."], "caution": "The crystal's structure or ground state is in some doubt; see the notes after the results.", "values": {"band_gap_eV": 1.22, "gap_type": "indirect, but nearly direct", "least_direct_gap_eV": 1.24, "sizes_of_the_largest_moments_within_atomic_spheres_μB": {"Fe": 2.73, "O": 0.28, "Zn": 0.14}}, "structure": {"cell": {"a": 5.261, "b": 8.822, "c": 5.569, "beta": 109.76}, "sites": [["Na", "2a", 0, 0, 0], ["Na", "2a", 0, 0.3207, 0], ["Na", "2a", 0, 0.6634, 0], ["Li", "2b", 0, 0.1594, 0.5], ["Zn", "2b", 0, 0.8264, 0.5], ["Fe", "2b", 0, 0.488, 0.5], ["O", "4c", 0.2033, 0.6503, 0.7012], ["O", "4c", 0.2187, 0.3455, 0.7073], ["O", "4c", 0.2409, 0.4867, 0.3083]], "relaxed_in": "r²SCAN+U (U = 2.5 eV on Fe)", "starting_structure": "a calculated one from the Open Quantum Materials Database"}, "ground_state": {"method": "r²SCAN+U", "program": "dft", "energy_above_hull_meV_per_atom": 51, "band_gap_eV": 0.42, "magnetic_order": "antiferromagnetic"}, "notes_on_the_results": {"notes": ["The remaining notes are on the crystal's structure and ground state.", "In its magnetic order, a distortion strains the crystal by up to 0.5% and shifts atoms by up to 0.02 Å, which is averaged out in the structure that is given."]}, "run_times": {"this_property": ["HSE06 single point with band energies (24 atoms, 32 k-points, bands at 7 k-points, spin-polarised): 95 s on 16 vCPUs (Intel Xeon)."]}}